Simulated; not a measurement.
{"formula": "Y6Si2SbSe3", "space_group": "C2/m", "property": "orbital make-up of the electronic states", "method": {"name": "r²SCAN+rVV10, with Löwdin's projections of the states", "program": "our DFT code", "known_error": "In our tests on 61 crystals, our DFT code and VASP agreed within 0.05 eV on a centre and 1 point on a share nine times in ten, but another choice of orbitals often changes a share by 10 to 60% of itself, and typically moves a centre by 0.1 eV, or by 0.3 for an early metal's d and 0.7 for a metal's p."}, "notes": ["Our DFT code projects the states on free atoms' orbitals, made orthogonal by Löwdin's method, and our own script averages over energy, so counts and shares are approximate.", "A shell's centre is the mean energy of the middle 80% of its filled states, over all its element's atoms, and its marks are the means around their 10% and 90% points. Its count includes its share of the bonds, so a formally empty shell has one too.", "Energies are from the Fermi level, and states are counted down to −17 eV. A shell may have gaps between its marks, so its centre is a mean and needn't be a level. Weight in a distant band can pull a mark far out, and the centre too.", "Densities of states are of both spins, and are converged to about 5%, except beside narrow peaks and in dips. Those at the Fermi level are averaged over about 0.1 eV, so beside a steep edge they take in its tail.", "The rest of the states lies in shells that aren't named, such as most elements' outer s, or in no orbital, as between the atoms. Most metals' empty p shells aren't projected on, so their neighbours' counts and shares take in part of that weight.", "The d shell of Y is wide enough to take in part of the neighbours' states, so its weight in the filled states and at the Fermi level can be too high.", "These states are calculated without spin–orbit coupling, which would split Sb 5p and Se 4p."], "structure": {"cell": {"a": 18.11, "b": 4.145, "c": 8.327, "beta": 103.09}, "sites": [["Y", "4i", 0.1706, 0, 0.1003], ["Y", "4i", 0.1711, 0, 0.5762], ["Y", "4i", 0.4934, 0, 0.74], ["Si", "4i", 0.3329, 0, 0.665], ["Sb", "2a", 0, 0, 0], ["Se", "2c", 0, 0, 0.5], ["Se", "4i", 0.3357, 0, 0.166]], "relaxed_in": "r²SCAN+rVV10", "starting_structure": "a calculated one from the Alexandria database"}, "values": {"filled_shells": {"Y 4d": {"electrons_per_atom": 2.0, "centre_eV": -3.03, "lower_mark_eV": null, "upper_mark_eV": -0.8}, "Si 3p": {"electrons_per_atom": 3.3, "centre_eV": -1.72, "lower_mark_eV": -3.1, "upper_mark_eV": -1.0}, "Sb 5s": {"electrons_per_atom": 1.5, "centre_eV": -9.73, "lower_mark_eV": -10.0, "upper_mark_eV": -8.7}, "Sb 5p": {"electrons_per_atom": 3.9, "centre_eV": -2.69, "lower_mark_eV": -4.2, "upper_mark_eV": -1.6}, "Se 4p": {"electrons_per_atom": 4.7, "centre_eV": -4.46, "lower_mark_eV": -5.4, "upper_mark_eV": -3.2}}, "states_at_the_fermi_level_per_eV_per_atom": 0.18, "mean_states_per_eV_per_atom_in_ranges_from_the_fermi_level": {"−1.5 to 0 eV": 0.34, "−0.3 to 0 eV": 0.16, "0 to 0.3 eV": 0.25, "0 to 1.5 eV": 0.39}, "shares_at_the_fermi_level_percent": {"Y 4d": 78, "Si 3p": 8, "Se 4p": 5, "Sb 5p": 3, "the rest": 5}, "states_at_the_fermi_level_per_eV_per_atom_of_its_element": {"Y 4d": 0.29, "Si 3p": 0.087, "Sb 5s": 0.001, "Sb 5p": 0.073, "Se 4p": 0.04}}, "ground_state": {"method": "r²SCAN+rVV10", "program": "our DFT code", "energy_above_hull_meV_per_atom": 30, "magnetic_order": "none"}, "notes_on_the_results": {"notes": ["Part of Y 4d lies far down, among the s bands, which pull its lower mark down to −8.2 eV, so that isn't given as a value.", "Within 1.5 eV of the Fermi level the density of states, per eV and atom and averaged over about 0.1 eV, is highest (0.88) at the lower end of that range. Within 1.5 eV of the Fermi level it is lowest (0.12) at −0.45 eV."]}, "run_times": {"this_property": ["Our DFT code, r²SCAN+rVV10 single point with density of states (12 atoms, 405 k-points, 2,048-point k-mesh for the density of states): 88 s on 16 vCPUs (AMD EPYC)."]}}